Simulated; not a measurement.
{"formula": "Ti5NiZn4", "space_group": "P4/mmm", "property": "electric field gradients and quadrupole couplings", "method": {"name": "r²SCAN", "program": "our DFT code", "known_error": "In our tests on 74 crystals, none a known magnet or with a U, 83 quadrupole couplings lay typically 10% from the measured ones, but small ones can be far off, and in four salts with nearly degenerate d orbitals Fe's Mössbauer splittings were mostly 1.6 to 3 times too large."}, "notes": ["The gradients are for atoms at rest. Vzz is the tensor's principal value of largest size. A coupling is the size of eQVzz/h, for the isotope's tabulated quadrupole moment Q (Stone, IAEA, INDC(NDS)-0833, 2021). A site's number counts its element's sites in the structure's order.", "The gradient at Ni is less sure than the known error says. In our repeats of gradients over 0.3 × 10²¹ V/m² that passed our other checks, our DFT code's and VASP's sizes differed by over a quarter at 17 of 48 sites of Ni and 12 of 44 of Ir, against 4% of all others.", "The gradients are those of the magnetic state, whose order, uneven filling of the orbitals or slight distortion can give a site a gradient or an asymmetry that the structure's symmetry forbids. Where it makes a site's atoms differ, the largest is given. An NQR line leaves out the hyperfine field of that order, which would split it.", "The remaining notes are on the crystal's structure and ground state.", "r²SCAN can give a metal moments that are too large, or that the real one lacks, and can choose the wrong order."], "caution": "Some of these results are doubtful; see the notes after them.", "values": {"sites": {"Ti1": {"Vzz_1e21_V_per_m2": 1.87, "asymmetry": 0.0, "isotope": "49Ti", "quadrupole_coupling_size_MHz": 11.2, "highest_NQR_line_MHz": 2.39}, "Ti2": {"Vzz_1e21_V_per_m2": 1.99, "asymmetry": 0.0, "isotope": "49Ti", "quadrupole_coupling_size_MHz": 11.9, "highest_NQR_line_MHz": 2.55}, "Ti3": {"Vzz_1e21_V_per_m2": 1.41, "asymmetry": 0.0, "isotope": "49Ti", "quadrupole_coupling_size_MHz": 8.4, "highest_NQR_line_MHz": 1.8}, "Ni": {"Vzz_1e21_V_per_m2": -2.62, "asymmetry": 0.0, "isotope": "61Ni", "quadrupole_coupling_size_MHz": 10.3, "highest_NQR_line_MHz": 5.13}, "Zn1": {"Vzz_1e21_V_per_m2": -4.23, "asymmetry": 0.0, "Vzz_axis": "along c", "isotope": "67Zn", "quadrupole_coupling_size_MHz": 12.5, "highest_NQR_line_MHz": 3.74}, "Zn2": {"Vzz_1e21_V_per_m2": -3.73, "asymmetry": 0.0, "Vzz_axis": "along c", "isotope": "67Zn", "quadrupole_coupling_size_MHz": 11.0, "highest_NQR_line_MHz": 3.3}}}, "structure": {"cell": {"a": 2.813, "c": 18.91}, "sites": [["Ti", "1a", 0, 0, 0], ["Ti", "2g", 0, 0, 0.2047], ["Ti", "2g", 0, 0, 0.4101], ["Ni", "1d", 0.5, 0.5, 0.5], ["Zn", "2h", 0.5, 0.5, 0.1023], ["Zn", "2h", 0.5, 0.5, 0.3068]], "relaxed_in": "r²SCAN", "starting_structure": "a calculated one from the Alexandria database"}, "ground_state": {"method": "r²SCAN", "program": "our DFT code", "energy_above_hull_meV_per_atom": 28, "magnetic_order": "ferrimagnetic", "kind_of_order_is_decided_in_this_method": false}, "notes_on_the_results": {"notes": ["At Ti1, Ti2, Ti3 and Ni, a coarser mesh of k-points may change the gradient by up to a quarter, or by 0.04 × 10²¹ V/m² where it is small.", "The remaining notes are on the crystal's structure and ground state.", "The crystal's relaxation moved far from the starting structure.", "The magnetic order is undecided, since the lowest states are too close to rank with confidence."]}, "run_times": {"this_property": ["Our DFT code, r²SCAN single point with electric field gradients, 2 runs (10 atoms, spin-polarised): 64 s (1,296 k-points) and 90 s (2,646 k-points) on 16 vCPUs (AMD EPYC)."]}}